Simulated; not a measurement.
{"formula": "C30H30Gd2N2O16", "space_group": "P-1", "property": "electric field gradients and quadrupole couplings", "method": {"name": "r²SCAN+rVV10", "program": "dft", "known_error": "In our tests on 74 crystals, none a known magnet or with a U, 83 quadrupole couplings lay typically 10% from the measured ones, but small ones can be far off, and in four salts with nearly degenerate d orbitals Fe's Mössbauer splittings were mostly 1.6 to 3 times too large."}, "notes": ["The gradients are for atoms at rest. Vzz is the tensor's principal value of largest size. A coupling is the size of eQVzz/h, for the isotope's tabulated quadrupole moment Q (Stone, IAEA, INDC(NDS)-0833, 2021). A site's number counts its element's sites in the structure's order.", "Spin–orbit coupling is left out, which can move the gradients at and beside Gd. In our tests it moved some heavy elements' by next to nothing, and Bi's in Bi₂Se₃ by over half.", "The gradient at Gd is less sure than the known error says: in our tests on three metals, Gd's was 0.4 to 1.6 times the measured one.", "The gradients are those of the magnetic state, whose order, uneven filling of the orbitals or slight distortion can give a site a gradient or an asymmetry that the structure's symmetry forbids. Where it makes a site's atoms differ, the largest is given. An NQR line leaves out the hyperfine field of that order, which would split it.", "Our tests had no ²H, and no ¹⁴N in a molecule. Where water or a CH₃, NH₃ or NH₄ group turns, a measured coupling is an average, and can be far smaller.", "The remaining notes are on the crystal's structure and ground state.", "The gap in r²SCAN+rVV10 is typically 20 to 30% too narrow, by our tests.", "r²SCAN+rVV10 can choose the wrong magnetic order, or give one to a crystal that really has none."], "caution": "Some of these results are doubtful; see the notes after them.", "values": {"sites": {"N": {"Vzz_1e21_V_per_m2": -7.26, "asymmetry": 0.13, "Vzz_axis": "at 87° to its shortest bond (to C)", "isotope": "14N", "quadrupole_coupling_size_MHz": 3.59, "highest_NQR_line_MHz": 2.81}, "H1": {"Vzz_1e21_V_per_m2": 2.77, "asymmetry": 0.08, "isotope": "2H", "quadrupole_coupling_size_MHz": 0.192, "highest_NQR_line_MHz": 0.148}, "H2": {"Vzz_1e21_V_per_m2": 2.89, "asymmetry": 0.04, "isotope": "2H", "quadrupole_coupling_size_MHz": 0.2, "highest_NQR_line_MHz": 0.152}, "H3": {"Vzz_1e21_V_per_m2": 2.76, "asymmetry": 0.07, "isotope": "2H", "quadrupole_coupling_size_MHz": 0.191, "highest_NQR_line_MHz": 0.147}, "H4": {"Vzz_1e21_V_per_m2": 2.67, "asymmetry": 0.08, "isotope": "2H", "quadrupole_coupling_size_MHz": 0.185, "highest_NQR_line_MHz": 0.142}, "H5": {"Vzz_1e21_V_per_m2": 3.29, "asymmetry": 0.14, "isotope": "2H", "quadrupole_coupling_size_MHz": 0.227, "highest_NQR_line_MHz": 0.178}, "H6": {"Vzz_1e21_V_per_m2": 2.74, "asymmetry": 0.07, "isotope": "2H", "quadrupole_coupling_size_MHz": 0.189, "highest_NQR_line_MHz": 0.145}, "H7": {"Vzz_1e21_V_per_m2": 2.84, "asymmetry": 0.04, "isotope": "2H", "quadrupole_coupling_size_MHz": 0.197, "highest_NQR_line_MHz": 0.149}, "H8": {"Vzz_1e21_V_per_m2": 3.2, "asymmetry": 0.14, "isotope": "2H", "quadrupole_coupling_size_MHz": 0.221, "highest_NQR_line_MHz": 0.174}, "H9": {"Vzz_1e21_V_per_m2": 2.73, "asymmetry": 0.07, "isotope": "2H", "quadrupole_coupling_size_MHz": 0.189, "highest_NQR_line_MHz": 0.145}, "H10": {"Vzz_1e21_V_per_m2": 2.8, "asymmetry": 0.04, "isotope": "2H", "quadrupole_coupling_size_MHz": 0.193, "highest_NQR_line_MHz": 0.147}, "H11": {"Vzz_1e21_V_per_m2": 2.92, "asymmetry": 0.04, "isotope": "2H", "quadrupole_coupling_size_MHz": 0.202, "highest_NQR_line_MHz": 0.153}, "H12": {"Vzz_1e21_V_per_m2": 2.64, "asymmetry": 0.07, "isotope": "2H", "quadrupole_coupling_size_MHz": 0.183, "highest_NQR_line_MHz": 0.14}, "H13": {"Vzz_1e21_V_per_m2": 2.52, "asymmetry": 0.06, "isotope": "2H", "quadrupole_coupling_size_MHz": 0.174, "highest_NQR_line_MHz": 0.133}, "H14": {"Vzz_1e21_V_per_m2": 2.72, "asymmetry": 0.05, "isotope": "2H", "quadrupole_coupling_size_MHz": 0.188, "highest_NQR_line_MHz": 0.143}, "H15": {"Vzz_1e21_V_per_m2": 2.86, "asymmetry": 0.03, "isotope": "2H", "quadrupole_coupling_size_MHz": 0.198, "highest_NQR_line_MHz": 0.15}, "Gd": {"Vzz_1e21_V_per_m2": -5.18, "asymmetry": 0.95, "isotope": "155Gd", "quadrupole_coupling_size_MHz": 159, "highest_NQR_line_MHz": 90.7}, "C1": {"Vzz_1e21_V_per_m2": 3.36, "asymmetry": 0.25}, "C2": {"Vzz_1e21_V_per_m2": 3.36, "asymmetry": 0.08}, "C3": {"Vzz_1e21_V_per_m2": 3.25, "asymmetry": 0.09}, "C4": {"Vzz_1e21_V_per_m2": 2.71, "asymmetry": 0.39}, "C5": {"Vzz_1e21_V_per_m2": 3.44, "asymmetry": 0.09}, "C6": {"Vzz_1e21_V_per_m2": 2.7, "asymmetry": 0.42}, "C7": {"Vzz_1e21_V_per_m2": 3.44, "asymmetry": 0.08}, "C8": {"Vzz_1e21_V_per_m2": 3.7, "asymmetry": 0.32}, "C9": {"Vzz_1e21_V_per_m2": 3.38, "asymmetry": 0.03}, "C10": {"Vzz_1e21_V_per_m2": 3.5, "asymmetry": 0.59}, "C11": {"Vzz_1e21_V_per_m2": 3.81, "asymmetry": 0.37}, "C12": {"Vzz_1e21_V_per_m2": 3.73, "asymmetry": 0.42}, "C13": {"Vzz_1e21_V_per_m2": 3.44, "asymmetry": 0.13}, "C14": {"Vzz_1e21_V_per_m2": 2.68, "asymmetry": 0.43}, "C15": {"Vzz_1e21_V_per_m2": 3.25, "asymmetry": 0.1}, "O1": {"Vzz_1e21_V_per_m2": -11.0, "asymmetry": 0.77, "isotope": "17O", "quadrupole_coupling_size_MHz": 6.82, "highest_NQR_line_MHz": 1.87}, "O2": {"Vzz_1e21_V_per_m2": -13.1, "asymmetry": 0.77, "isotope": "17O", "quadrupole_coupling_size_MHz": 8.09, "highest_NQR_line_MHz": 2.22}, "O3": {"Vzz_1e21_V_per_m2": -13.2, "asymmetry": 0.6, "isotope": "17O", "quadrupole_coupling_size_MHz": 8.18, "highest_NQR_line_MHz": 2.31}, "O4": {"Vzz_1e21_V_per_m2": -11.5, "asymmetry": 0.56, "isotope": "17O", "quadrupole_coupling_size_MHz": 7.14, "highest_NQR_line_MHz": 2.03}, "O5": {"Vzz_1e21_V_per_m2": -10.8, "asymmetry": 0.79, "isotope": "17O", "quadrupole_coupling_size_MHz": 6.68, "highest_NQR_line_MHz": 1.83}, "O6": {"Vzz_1e21_V_per_m2": -11.8, "asymmetry": 0.48, "isotope": "17O", "quadrupole_coupling_size_MHz": 7.3, "highest_NQR_line_MHz": 2.1}, "O7": {"Vzz_1e21_V_per_m2": -11.7, "asymmetry": 0.52, "isotope": "17O", "quadrupole_coupling_size_MHz": 7.27, "highest_NQR_line_MHz": 2.08}, "O8": {"Vzz_1e21_V_per_m2": -10.9, "asymmetry": 0.95, "isotope": "17O", "quadrupole_coupling_size_MHz": 6.75, "highest_NQR_line_MHz": 1.8}}}, "structure": {"cell": {"a": 8.661, "b": 10.228, "c": 10.666, "alpha": 62.43, "beta": 70.75, "gamma": 82.2}, "sites": [["N", "2i", 0.1371, 0.2311, 0.2807], ["H", "2i", 0.1028, 0.8494, 0.6139], ["H", "2i", 0.0447, 0.3192, 0.8995], ["H", "2i", 0.0072, 0.129, 0.5092], ["H", "2i", 0.0607, 0.6947, 0.5939], ["H", "2i", 0.0757, 0.4054, 0.6161], ["H", "2i", 0.0738, 0.1427, 0.1619], ["H", "2i", 0.1341, 0.1522, 0.7313], ["H", "2i", 0.2273, 0.4108, 0.6675], ["H", "2i", 0.2855, 0.1812, 0.1096], ["H", "2i", 0.2385, 0.6354, 0.9681], ["H", "2i", 0.2885, 0.9563, 0.8874], ["H", "2i", 0.1938, 0.0256, 0.2773], ["H", "2i", 0.3524, 0.3507, 0.156], ["H", "2i", 0.4665, 0.742, 0.6974], ["H", "2i", 0.5221, 0.9457, 0.7446], ["Gd", "2i", 0.3688, 0.5648, 0.3433], ["C", "2i", -0.014, 0.2021, 0.4028], ["C", "2i", 0.0229, 0.3991, 0.9429], ["C", "2i", 0.0761, 0.0852, 0.8488], ["C", "2i", 0.0868, 0.8904, 0.0861], ["C", "2i", 0.1336, 0.5776, 0.9815], ["C", "2i", 0.1563, 0.4758, 0.9244], ["C", "2i", 0.1621, 0.9764, 0.935], ["C", "2i", 0.1797, 0.7693, 0.1751], ["C", "2i", 0.1744, 0.1398, 0.2034], ["C", "2i", 0.2425, 0.3316, 0.2512], ["C", "2i", 0.3237, 0.4461, 0.8466], ["C", "2i", 0.4395, 0.7669, 0.4411], ["C", "2i", 0.483, 0.8548, 0.6112], ["C", "2i", 0.4718, 0.8863, 0.4726], ["C", "2i", 0.5121, 0.9681, 0.6379], ["O", "2i", 0.1097, 0.6889, 0.3124], ["O", "2i", 0.1799, 0.4566, 0.5848], ["O", "2i", 0.2191, 0.4009, 0.3258], ["O", "2i", 0.3255, 0.7477, 0.1131], ["O", "2i", 0.3419, 0.3624, 0.7839], ["O", "2i", 0.3755, 0.8008, 0.3405], ["O", "2i", 0.4455, 0.5047, 0.8422], ["O", "2i", 0.4752, 0.6337, 0.5156]], "relaxed_in": "r²SCAN+rVV10", "starting_structure": "a measured one from the Crystallography Open Database"}, "ground_state": {"method": "r²SCAN+rVV10", "program": "dft", "energy_above_hull_meV_per_atom": 147, "magnetic_order": "ferromagnetic", "kind_of_order_is_decided_in_this_method": false}, "notes_on_the_results": {"notes": ["By Löwdin's projections, N's p orbital along the axis of Vzz holds 1.52 electrons, and the two across it 1.18 each on average. These counts move charge from anions to cations, so they compare only between sites with like neighbours, and to about 0.03 electron. In our tests such counts followed large changes of a gradient, but not always those of about 10%.", "Where the asymmetry is near 1, Vzz's sign and axis say little.", "The remaining notes are on the crystal's structure and ground state.", "Its volume ends 6% smaller than in the measured structure from which it began.", "The magnetic order is undecided, since the lowest states are too close to rank with confidence."]}, "run_times": {"this_property": ["r²SCAN+rVV10 single point with electric field gradients (80 atoms, 60 k-points, spin-polarised): 4.3 min on 16 vCPUs (AMD EPYC).", "r²SCAN+rVV10 single point (80 atoms, 60 k-points, spin-polarised): 5.2 min on 16 vCPUs (AMD EPYC).", "Together these used 2.6 vCPU-hours."]}}